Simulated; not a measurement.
{"material": "amorphous SiO₂/largely crystalline HfO₂ with an oxide layer of 75% Ag and 25% B", "family": "dipole layers between amorphous silica and largely crystalline hafnia", "design": {"dopant": "B", "codopant": "Ag", "share": 75}, "added_cations_1e14_per_cm2": {"Ag": 5.44, "B": 1.81}, "method": "Learned potentials made this structure. NEP89 quenched the two films, and PET-MAD relaxed them, and then, with every mass set to 25 u, melted the middle of the stack at 5000 K, held it at 3200 K for 4.5 ps, cooled it to 1400 K in 9 ps and then to 100 K, and relaxed it. r²SCAN at 500 eV (PAW, Γ point, dipole correction) then relaxed it for up to 12 steps, towards 0.12 eV/Å. Atoms tagged 0 stayed where the potentials put them, and those tagged 2 moved as one body. The undoped stacks' and crystalline oxides' values were calculated beforehand in the DFT code, with the same PAW files. A threshold shift is the vacuum step of a blank, which is the same stack with a layer of HfO₂, less this stack's.", "check_against_measurements": "This method missed its check: for six elements, differences between mean shifts were 0.32 V off, where 0.25 was allowed and predicting no change gives 0.44. That supports a large change's direction, and not its size. The other quantities are unchecked. No measured shift was compared for Ag. No measured shift was compared for B.", "limits": "There is no silicon channel, gate metal or fixed charge, and the layer was put at the interface by hand. The potentials have no explicit long-range electrostatics. PET-MAD's energies favour large dipoles more than r²SCAN's do, so it probably exaggerates differences between layers. The slab's free faces can set its gap. The melt's height is fixed by an assumed volume for each oxide, which the added thickness mostly repeats.", "note": "This is one small glass. Its step scatters from glass to glass by 0.6 to 1.2 V, depending on the layer, so only the mean of many is a prediction. A state's shares are as the DFT code divides it among the atoms, and another division would give other shares.", "zero_of_the_shifts": "The blank only adds HfO₂ to HfO₂, which should shift nothing, yet its vacuum step lies 0.26 ± 0.05 V from that of the stack with no layer, for an unknown cause. So the zero of these shifts is unsure by about that much, and those from the blank were mostly more negative than the measured ones.", "threshold_shift_of_all_cells_V": {"mean": -0.777, "standard_error": 0.094, "cells": 124, "mean_from_the_stack_with_no_layer": -0.51}, "r2SCAN": {"vacuum_step_hafnia_less_silica_eV": 0.667, "slab_gap_eV": 2.203, "highest_filled_state_shares": {"Si": 0.0, "O": 0.94, "Hf": 0.04, "Ag": 0.02, "B": 0.0}, "lowest_empty_state_shares": {"Si": 0.06, "O": 0.44, "Hf": 0.0, "Ag": 0.49, "B": 0.01}, "threshold_shift_V": -2.063, "largest_force_left_eV_per_angstrom": 0.108, "dopants": {"Ag": {"effective_coordination_number": 2.76, "oxygen_bond_angstrom": 2.289, "share_of_its_oxygens_on_Si": 0.5, "share_of_its_oxygens_on_Hf": 0.57}, "B": {"effective_coordination_number": 2.97, "oxygen_bond_angstrom": 1.376, "share_of_its_oxygens_on_Si": 0.0, "share_of_its_oxygens_on_Hf": 1.0}}, "Si_O_Si_bridges": 45, "oxygens_on_one_Si": 6, "O_O_bonds": 0}, "structure_from_the_learned_potentials": {"cell_angstrom": [10.5, 10.5, 28.0], "elements": "Si O O Si O O O O O O O O O O Si O O O O Si O Si O Si O O O Si O O Si O Si Si O O O O O Si O O Si Si Si Si Si O O O O O O Si Si O O O Si Si Si Si O O O O O O Si Si O O O O Hf O O Hf Hf O O Hf O O O O O Hf Hf O O Hf Hf O O Hf O O O O O Hf O O O Hf Hf Hf O O Hf O O O Hf O O O O O O O O Hf O Hf Hf Hf Hf O O O O O O O O Hf Hf Hf Hf O O O Ag O Ag Ag Ag O Ag B O O Ag O B O", "tags": "10011111001101001000000010101101100110010001010000011001001111001111100122122122222111111222112121112121222112121222112211221121211122121222111111111111111111", "positions_angstrom": [[5.558, 5.258, 9.67], [6.033, 1.217, 6.046], [3.886, 8.082, 8.362], [3.253, 4.366, 11.828], [1.352, 1.01, 11.686], [10.435, 6.608, 11.405], [10.278, 0.579, 9.497], [6.838, 4.338, 10.056], [4.447, 2.524, 7.772], [1.002, 2.716, 5.009], [3.362, 2.769, 12.156], [7.595, 2.088, 10.786], [8.086, 0.843, 7.731], [1.534, 7.799, 9.534], [3.244, 1.565, 8.302], [6.092, 9.52, 7.578], [1.634, 4.566, 11.459], [9.304, 9.105, 7.78], [6.905, 5.936, 5.774], [1.547, 9.244, 5.612], [5.449, 5.414, 8.024], [9.769, 4.477, 8.241], [0.288, 3.91, 7.141], [2.596, 6.413, 5.736], [6.538, 0.192, 12.1], [10.462, 9.365, 5.333], [8.013, 10.041, 9.994], [6.982, 0.121, 6.748], [3.697, 5.164, 13.151], [4.208, 4.686, 10.464], [2.14, 1.703, 5.624], [9.311, 4.179, 11.298], [5.522, 8.318, 14.16], [4.805, 9.402, 8.549], [7.857, 9.764, 5.68], [8.912, 3.29, 8.892], [2.153, 7.791, 12.183], [8.753, 5.523, 7.551], [1.642, 5.239, 5.138], [2.884, 1.446, 11.392], [5.622, 3.816, 5.873], [9.032, 7.354, 5.717], [8.516, 5.862, 5.987], [7.841, 0.588, 11.278], [4.952, 2.414, 6.222], [0.068, 0.244, 11.114], [9.152, 8.893, 6.145], [4.192, 6.049, 5.716], [2.104, 0.169, 5.072], [2.278, 7.878, 5.03], [9.487, 4.816, 5.126], [2.884, 1.839, 9.819], [0.114, 9.156, 11.208], [5.515, 5.344, 6.389], [2.284, 7.912, 8.113], [5.302, 9.504, 10.074], [2.138, 6.531, 7.29], [2.01, 1.713, 7.26], [8.993, 10.435, 8.732], [1.008, 7.829, 11.098], [0.171, 5.065, 10.959], [8.171, 3.492, 10.315], [3.814, 0.082, 8.14], [1.738, 9.137, 7.216], [0.19, 5.172, 9.345], [9.275, 0.638, 12.017], [5.994, 6.678, 10.318], [3.865, 0.239, 11.813], [5.211, 9.872, 11.652], [0.465, 4.179, 5.551], [3.65, 2.209, 5.274], [5.332, 8.517, 12.525], [7.222, 10.162, 22.925], [1.974, 3.151, 22.942], [4.912, 8.178, 18.703], [1.974, 10.156, 22.93], [4.417, 6.648, 22.991], [1.676, 8.479, 18.781], [5.846, 3.152, 21.451], [9.661, 3.155, 22.988], [7.221, 3.159, 22.918], [0.601, 10.157, 21.458], [9.663, 6.658, 22.982], [8.798, 4.436, 18.384], [5.792, 8.193, 16.991], [3.222, 7.012, 19.029], [0.586, 3.017, 19.409], [4.38, 10.396, 16.417], [6.218, 1.266, 18.596], [1.974, 6.658, 22.941], [4.417, 3.146, 22.986], [0.603, 3.158, 21.467], [2.393, 5.2, 18.647], [9.274, 6.491, 15.799], [9.986, 4.906, 21.173], [6.871, 5.007, 18.632], [2.01, 8.404, 20.979], [4.055, 1.116, 18.163], [5.798, 9.943, 19.338], [6.15, 0.755, 16.673], [7.258, 8.406, 20.974], [4.378, 5.047, 15.28], [9.984, 8.408, 21.167], [3.301, 5.469, 16.795], [2.013, 4.909, 20.986], [8.516, 8.407, 22.556], [3.266, 1.399, 22.564], [7.13, 6.939, 15.96], [0.768, 4.914, 17.214], [7.26, 4.914, 20.969], [2.253, 1.736, 18.837], [4.417, 10.149, 22.989], [5.317, 6.741, 14.624], [9.663, 10.157, 22.981], [8.513, 1.406, 22.552], [7.257, 1.407, 20.967], [1.096, 10.318, 19.306], [6.183, 5.187, 16.642], [9.985, 1.41, 21.168], [4.73, 1.4, 21.167], [0.732, 6.525, 19.324], [3.184, 3.472, 18.946], [4.735, 4.903, 21.176], [3.266, 8.398, 22.564], [4.946, 3.1, 15.158], [0.753, 3.609, 15.732], [8.513, 4.906, 22.556], [9.846, 6.362, 17.784], [5.847, 10.152, 21.456], [8.286, 1.22, 18.38], [3.276, 9.151, 17.707], [6.098, 3.214, 19.179], [2.01, 1.411, 20.979], [4.733, 8.4, 21.173], [7.068, 8.464, 14.6], [7.223, 6.658, 22.935], [10.384, 4.947, 14.368], [0.604, 6.657, 21.464], [5.852, 6.653, 21.461], [3.269, 4.9, 22.569], [9.64, 2.61, 18.066], [9.396, 2.936, 16.057], [5.79, 6.511, 19.378], [7.976, 5.631, 14.156], [7.185, 2.636, 15.749], [2.654, 3.447, 14.998], [7.739, 7.563, 9.276], [7.157, 6.23, 12.238], [1.604, 6.346, 13.822], [1.063, 2.088, 17.155], [3.939, 7.152, 11.189], [3.69, 2.513, 15.138], [7.926, 6.828, 17.928], [3.416, 1.223, 15.326], [8.93, 9.562, 18.564], [4.422, 9.276, 14.777], [9.222, 5.646, 14.682], [0.091, 8.229, 17.58]]}, "structure_after_r2SCAN": {"cell_angstrom": [10.5, 10.5, 28.0], "elements": "Si O O Si O O O O O O O O O O Si O O O O Si O Si O Si O O O Si O O Si O Si Si O O O O O Si O O Si Si Si Si Si O O O O O O Si Si O O O Si Si Si Si O O O O O O Si Si O O O O Hf O O Hf Hf O O Hf O O O O O Hf Hf O O Hf Hf O O Hf O O O O O Hf O O O Hf Hf Hf O O Hf O O O Hf O O O O O O O O Hf O Hf Hf Hf Hf O O O O O O O O Hf Hf Hf Hf O O O Ag O Ag Ag Ag O Ag B O O Ag O B O", "tags": "10011111001101001000000010101101100110010001010000011001001111001111100122122122222111111222112121112121222112121222112211221121211122121222111111111111111111", "positions_angstrom": [[5.502, 5.295, 9.661], [6.033, 1.217, 6.046], [3.886, 8.082, 8.362], [3.178, 4.464, 11.776], [1.293, 1.063, 11.673], [10.263, 6.692, 11.282], [10.227, 0.616, 9.488], [6.777, 4.368, 10.056], [4.447, 2.524, 7.772], [1.002, 2.716, 5.009], [3.255, 2.87, 12.115], [7.544, 2.107, 10.725], [8.086, 0.843, 7.731], [1.511, 7.832, 9.525], [3.244, 1.565, 8.302], [6.092, 9.52, 7.578], [1.546, 4.695, 11.484], [9.304, 9.105, 7.78], [6.905, 5.936, 5.774], [1.547, 9.244, 5.612], [5.449, 5.414, 8.024], [9.769, 4.477, 8.241], [0.288, 3.91, 7.141], [2.596, 6.413, 5.736], [6.498, 0.254, 12.093], [10.462, 9.365, 5.333], [7.996, 10.035, 10.013], [6.982, 0.121, 6.748], [3.687, 5.313, 13.022], [4.116, 4.71, 10.382], [2.14, 1.703, 5.624], [9.244, 4.214, 11.278], [5.281, 8.561, 14.137], [4.805, 9.402, 8.549], [7.857, 9.764, 5.68], [8.882, 3.31, 8.884], [2.007, 7.786, 12.193], [8.753, 5.523, 7.551], [1.642, 5.239, 5.138], [2.812, 1.532, 11.369], [5.622, 3.816, 5.873], [9.032, 7.354, 5.717], [8.516, 5.862, 5.987], [7.8, 0.63, 11.262], [4.952, 2.414, 6.222], [0.014, 0.3, 11.1], [9.152, 8.893, 6.145], [4.192, 6.049, 5.716], [2.104, 0.169, 5.072], [2.278, 7.878, 5.03], [9.487, 4.816, 5.126], [2.814, 1.882, 9.788], [0.039, 9.203, 11.174], [5.515, 5.344, 6.389], [2.284, 7.912, 8.113], [5.298, 9.562, 10.061], [2.138, 6.531, 7.29], [2.01, 1.713, 7.26], [8.968, 10.408, 8.727], [0.92, 7.868, 11.06], [0.084, 5.117, 10.945], [8.112, 3.526, 10.287], [3.814, 0.082, 8.14], [1.738, 9.137, 7.216], [0.197, 5.161, 9.338], [9.227, 0.697, 12.013], [5.882, 6.717, 10.329], [3.822, 0.346, 11.748], [5.158, 9.973, 11.615], [0.465, 4.179, 5.551], [3.65, 2.209, 5.274], [5.189, 8.626, 12.481], [6.79, 10.491, 22.779], [1.542, 3.48, 22.796], [4.532, 8.497, 18.574], [1.542, 10.485, 22.784], [3.986, 6.977, 22.845], [1.306, 8.796, 18.634], [5.414, 3.48, 21.305], [9.23, 3.484, 22.842], [6.79, 3.488, 22.772], [0.169, 10.486, 21.312], [9.231, 6.987, 22.836], [8.427, 4.728, 18.244], [5.449, 8.459, 16.883], [2.825, 7.326, 18.875], [0.198, 3.335, 19.254], [3.986, 10.729, 16.262], [5.804, 1.579, 18.454], [1.542, 6.987, 22.795], [3.986, 3.475, 22.84], [0.172, 3.487, 21.321], [1.985, 5.504, 18.563], [8.933, 6.755, 15.67], [9.555, 5.235, 21.027], [6.514, 5.3, 18.612], [1.578, 8.733, 20.832], [3.662, 1.474, 17.967], [5.349, 10.286, 19.193], [5.77, 1.027, 16.541], [6.826, 8.735, 20.827], [4.106, 5.285, 15.271], [9.553, 8.736, 21.021], [2.883, 5.757, 16.646], [1.581, 5.238, 20.839], [8.084, 8.736, 22.409], [2.834, 1.728, 22.418], [6.783, 7.17, 15.949], [0.391, 5.187, 17.1], [6.828, 5.243, 20.823], [1.869, 2.048, 18.717], [3.985, 10.478, 22.843], [4.984, 7.009, 14.588], [9.231, 10.486, 22.835], [8.081, 1.735, 22.406], [6.825, 1.736, 20.821], [0.73, 10.643, 19.125], [5.792, 5.432, 16.594], [9.554, 1.738, 21.022], [4.298, 1.728, 21.021], [0.332, 6.857, 19.181], [2.795, 3.793, 18.83], [4.304, 5.232, 21.03], [2.834, 8.727, 22.418], [4.592, 3.32, 15.058], [0.444, 3.882, 15.615], [8.082, 5.235, 22.41], [9.489, 6.641, 17.652], [5.416, 10.481, 21.31], [7.886, 1.563, 18.178], [2.906, 9.472, 17.55], [5.694, 3.522, 19.049], [1.578, 1.74, 20.833], [4.302, 8.729, 21.027], [6.834, 8.659, 14.552], [6.791, 6.986, 22.788], [10.056, 5.225, 14.23], [0.172, 6.986, 21.318], [5.42, 6.982, 21.315], [2.837, 5.228, 22.423], [9.266, 2.934, 17.901], [9.068, 3.237, 15.891], [5.388, 6.824, 19.233], [7.59, 5.682, 14.195], [6.873, 2.878, 15.538], [2.317, 3.743, 14.812], [7.98, 7.581, 10.557], [6.582, 6.084, 12.397], [1.389, 6.578, 13.944], [0.712, 2.389, 17.011], [3.842, 7.196, 11.244], [3.325, 2.778, 14.958], [7.577, 7.09, 17.85], [3.003, 1.487, 15.094], [8.892, 10.185, 17.749], [4.195, 9.599, 14.62], [8.875, 5.842, 14.615], [-0.235, 8.512, 17.361]]}, "run_times": ["melt and quench of 2 cells with the learned potential PET-MAD, 64 runs (158 atoms): 3,214 to 6,331 s each on 4 vCPUs (AMD EPYC, Intel Xeon).", "r²SCAN relaxation, 126 runs (158 atoms): 135 to 856 s each on 16 vCPUs (AMD EPYC, Intel Xeon).", "HSE06 single point, 4 runs (158 atoms): 378 to 540 s each on 16 vCPUs (AMD EPYC)."]}